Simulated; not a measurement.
{"formula": "Mg13Pt2", "space_group": "P-1", "property": "relaxed structure and formation energy", "method": {"name": "r²SCAN", "program": "dft", "known_error": "On alloys and other crystals with few anions or none in our tests, it missed measured formation enthalpies by 0.05 eV per atom and volumes by 1.5% on average. Its competing phases and elements may have used any of our builds. Put on one zero, their energies agreed within 0.13 meV per atom in nine of ten, but about one magnetic run in fifty ended in another state."}, "notes": ["A learned potential took the relaxation's first steps, and DFT finished it. No distortion of lower symmetry was looked for, except any that an order of spins or orbitals brings, so the crystal may be unstable against one.", "The values with spin–orbit coupling rest on a further run, with no atom moved. All the others leave it out.", "The hull is built from a list of measured and predicted phases of these elements, in the same method. Most of those were relaxed by a learned potential and then loosely by DFT, which in a few left the potential's cell as it was.", "In our tests the cohesive energies of 22 transition metals missed by 0.4 eV per atom on average, and a compound carries its elements' errors in proportion.", "The states at the Fermi level are averaged over about 0.1 eV.", "A label such as Mg1 counts that element's sites, in the structure's order.", "The formation energy is relative to hcp Mg and fcc Pt.", "Our list of phases has no other structure of this formula, so none was compared."], "structure": {"cell": {"a": 5.993, "b": 7.305, "c": 8.061, "alpha": 67.45, "beta": 89.66, "gamma": 77.49}, "sites": [["Mg", "1a", 0, 0, 0], ["Mg", "2i", 0.0408, 0.5762, 0.6412], ["Mg", "2i", 0.1797, 0.0014, 0.653], ["Mg", "2i", 0.2256, 0.5735, 0.0252], ["Mg", "2i", 0.2909, 0.0878, 0.2602], ["Mg", "2i", 0.4314, 0.2274, 0.8664], ["Mg", "2i", 0.4763, 0.3443, 0.4323], ["Pt", "2i", 0.1899, 0.7223, 0.3093]], "relaxed_in": "r²SCAN", "before_relaxation": {"source": "a calculated one from the Alexandria database", "space_group": "P-1", "cell": {"a": 6.071, "b": 7.332, "c": 8.074, "alpha": 68.01, "beta": 89.81, "gamma": 76.99}, "sites": [["Mg", "1a", 0, 0, 0], ["Mg", "2i", 0.0431, 0.5751, 0.6427], ["Mg", "2i", 0.1825, 0.0032, 0.6542], ["Mg", "2i", 0.2254, 0.5695, 0.0261], ["Mg", "2i", 0.2899, 0.0866, 0.2617], ["Mg", "2i", 0.4363, 0.2266, 0.8699], ["Mg", "2i", 0.4764, 0.3434, 0.4319], ["Pt", "2i", 0.1898, 0.7209, 0.3102]]}}, "values": {"formation_energy_eV_per_atom": -0.289, "energy_above_hull_meV_per_atom": 42, "cohesive_energy_eV_per_atom": 2.53, "band_gap_eV": 0.0, "states_at_fermi_level_per_eV_per_atom": 0.34, "unenhanced_sommerfeld_coefficient_mJ_per_K2_per_mol_of_atoms": 0.81, "density_g_per_cm3": 3.7, "volume_Å3_per_atom": 21.14, "magnetic_order": "none", "formation_energy_with_spin_orbit_eV_per_atom": -0.28, "band_gap_with_spin_orbit_eV": 0.0, "states_at_fermi_level_with_spin_orbit_per_eV_per_atom": 0.35, "dimensions_of_bonding": 3, "is_polar": false, "nearest_neighbours_Å": {"Mg–Pt": 2.6}, "neighbours": {"Mg1": "2 Pt at 2.60 Å (180° apart) and 10 Mg at 2.99 to 3.43 Å", "Mg2": "2 Pt at 2.70 and 2.73 Å and 9 Mg at 2.98 to 3.42 Å", "Mg3, Mg4 and Mg6": "1 Pt at 2.69 to 2.88 Å and 11 Mg at 2.99 to 3.66 Å", "Mg5": "1 Pt at 2.75 Å and 11 Mg (10 at 3.04 to 3.25 and 1 at 3.66 Å)", "Mg7": "2 Pt at 2.72 and 2.73 Å and 10 Mg at 2.94 to 3.33 Å", "Pt": "9 Mg at 2.60 to 2.88 Å"}, "lowest_mixture_of_other_formulas": [{"formula": "Mg3Pt", "space_group": "P6_3cm", "share_of_atoms": 0.533, "formation_energy_eV_per_atom": -0.62, "structure_is_from": "the Materials Project"}, {"formula": "Mg", "share_of_atoms": 0.467}], "energy_above_that_mixture_meV_per_atom": 42}, "notes_on_the_results": {"notes": ["The relaxed crystal is itself among the listed phases, one from Alexandria.", "No moments survive from a start with parallel spins."]}, "run_times": {"relaxation_and_ground_state": ["The learned potential PET-MAD, first guess at the structure, which DFT may not use (15 atoms): 19 s on 4 vCPUs (AMD EPYC).", "r²SCAN single point, 4 runs (15 atoms): from 7 s (120 k-points, light settings) to 20 s (294 k-points) on 16 vCPUs (AMD EPYC), summing to 49 s.", "r²SCAN relaxation, 2 runs (15 atoms): 20 s (120 k-points, 5 steps) and 31 s (294 k-points, 4 steps) on 16 vCPUs (AMD EPYC).", "r²SCAN single point with band energies (15 atoms, 150 k-points, bands at 403 k-points): 24 s on 16 vCPUs (AMD EPYC).", "r²SCAN single point with density of states (15 atoms, 60 k-points, 480-point k-mesh for the density of states): 13 s on 16 vCPUs (AMD EPYC).", "r²SCAN+SOC single point with density of states (15 atoms, 60 k-points, 480-point k-mesh for the density of states): 64 s on 16 vCPUs (AMD EPYC).", "Together these used 55 vCPU-minutes."]}}